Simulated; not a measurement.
{"formula": "Ca2Pd4Ga3Sn", "space_group": "P-4m2", "property": "Mössbauer parameters", "of": {"nucleus": "119Sn"}, "method": {"name": "r²SCAN", "program": "dft", "known_error": "In our tests its isomer shifts missed 27 measured ones by 0.12 mm/s on average, and its splittings were typically a quarter off, and too large for tin(II)."}, "notes": ["The parameters are for atoms at rest. Velocities are for the γ ray of 23.87 keV. The splitting has the sign of eQVzz, for the excited level's tabulated quadrupole moment Q of −132 mb (Stone, IAEA, INDC(NDS)-0833, 2021).", "The isomer shift is against CaSnO₃ or SnO₂, from the density at the nucleus by a straight line that is fitted to the measured shifts of 27 sites. How well it ranks similar crystals hasn't been tested.", "Spin–orbit coupling is left out, which can move the gradients at and beside Sn. In our tests it moved some heavy elements' by next to nothing, and Bi's in Bi₂Se₃ by over half."], "values": {"sites": {"Sn": {"isomer_shift_mm_per_s": 1.76, "quadrupole_splitting_mm_per_s": 0.93, "Vzz_1e21_V_per_m2": -11.2, "asymmetry": 0, "Vzz_axis": "along c"}}}, "structure": {"cell": {"a": 4.327, "c": 10.49}, "sites": [["Ca", "2g", 0, 0.5, 0.2421], ["Pd", "1a", 0, 0, 0], ["Pd", "1b", 0.5, 0.5, 0], ["Pd", "2g", 0, 0.5, 0.6451], ["Ga", "1c", 0.5, 0.5, 0.5], ["Ga", "2g", 0, 0.5, 0.8793], ["Sn", "1d", 0, 0, 0.5]], "relaxed_in": "r²SCAN", "starting_structure": "a calculated one from the Alexandria database"}, "ground_state": {"method": "r²SCAN", "program": "dft", "energy_above_hull_meV_per_atom": 39, "magnetic_order": "none"}, "notes_on_the_results": {"notes": ["By Löwdin's projections, Sn's valence shell holds 1.32 s and 2.77 p electrons, of which the p orbital along the axis of Vzz holds 1.06 electrons, and the two across it 0.85 each on average. These counts move charge from anions to cations, so they compare only between sites with like neighbours, and to about 0.03 electron. In our tests such counts followed large changes of a gradient, but not always those of about 10%. In a few test crystals an s electron was worth about +3.6 mm/s of shift, and a p electron −0.4."]}, "run_times": {"this_property": ["r²SCAN single point with electric field gradients (10 atoms, 1,960 k-points): 26 s on 16 vCPUs (AMD EPYC).", "r²SCAN single point with electric field gradients (10 atoms, 968 k-points): 49 s on 4 vCPUs (AMD EPYC).", "r²SCAN single point (10 atoms, 432 k-points): 49 s on 4 vCPUs (AMD EPYC).", "Together these used 13 vCPU-minutes."]}}